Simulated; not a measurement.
{"formula": "Cu2O(SO4)", "space_group": "Pnnm", "property": "effective masses", "method": {"name": "r²SCAN without spin–orbit coupling or phonons, as the bare bands' conductivity masses, averaged over each edge's carriers at 300 K", "program": "The DFT code and BoltzTraP2 26.3.1"}, "notes": ["A carrier's mass is the harmonic mean over directions.", "The distance to the next band is the least at one k-point, among the states within 0.1 eV of the edge.", "The masses are averaged over magnetic domains.", "The moments are held in their order, which a real crystal may have lost at 300 K. Another order, even of nearly the same energy, can halve or double a heavy mass.", "Values are capped at 50 mₑ. A heavier mass is only rough, and the interpolation's noise can make it far too light.", "The remaining notes are on the crystal's structure and ground state.", "r²SCAN can choose the wrong magnetic order, or give one to a crystal that really has none."], "caution": "Some of these results are doubtful; see the notes after them.", "values": {"electron_mass_mₑ": 5.4, "electron_masses_by_direction_mₑ": {"along a": 4.1, "along b": 5.2, "along c": 8.5}, "electron_density_of_states_mass_mₑ": 5.3, "effective_density_of_conduction_states_at_300_K_per_cm3": 3.1e+20, "distance_to_the_next_conduction_band_of_its_spin_eV": 0.02, "hole_mass_mₑ": 39, "hole_masses_by_direction_mₑ": {"along c": 13, "along a": "over 50", "along b": "over 50"}, "hole_density_of_states_mass_mₑ": 22, "effective_density_of_valence_states_at_300_K_per_cm3": 2.6e+21, "distance_to_the_next_valence_band_of_its_spin_eV": 0.0}, "structure": {"cell": {"a": 8.067, "b": 8.662, "c": 5.895}, "sites": [["Cu", "4e", 0, 0, 0.2331], ["Cu", "4g", 0.3426, 0.1223, 0], ["S", "4g", 0.2838, 0.745, 0], ["O", "4g", 0.1216, 0.0885, 0], ["O", "4g", 0.3783, 0.5939, 0], ["O", "4g", 0.4097, 0.8732, 0], ["O", "8h", 0.1819, 0.7542, 0.2048]], "relaxed_in": "r²SCAN", "starting_structure": "a calculated one from the Alexandria database"}, "ground_state": {"method": "r²SCAN", "program": "dft", "energy_above_hull_meV_per_atom": 60, "magnetic_order": "antiferromagnetic"}, "notes_on_the_results": {"notes": ["Holes: 13.3 mₑ along c, 890 along a and 2400 along b, with a harmonic mean of 39.2. Their density-of-states mass, with all bands and valleys, is 22.0 mₑ. Two bands of one spin meet at the edge, to within 5 meV.", "The gap of these bands, 0.72 eV, is well under HSE06's, 2.86, but HSE06 can overstate the gaps of such compounds, so either may be the nearer.", "The magnetic cell is twice as large as the crystal's primitive cell. That folds the bands, so the next band can be the same one, brought from another wavevector.", "The remaining notes are on the crystal's structure and ground state.", "Another structure of this formula, a measured one (COD 9009694) in space group C2/m, lies 42 meV per atom below the crystal.", "Against the structure on which the magnetic orders were first compared, the lowest one's relaxation shifts atoms by up to 0.11 Å.", "Without a U, the gap in r²SCAN of a compound with moments on an open d shell can be several times too narrow."], "on_the_method": {"known_error": "We have no test on magnets or on bands as narrow as its electrons' and holes', whose masses depend strongly on the functional, and whose real carriers often hop as small polarons."}}, "run_times": {"this_property": ["r²SCAN single point with band energies, 9 runs (64 atoms, 60 k-points, spin-polarised): from 41 s (bands at 1 k-point) to 6.8 min (bands at 160 k-points) on 16 vCPUs, summing to 37 min.", "BoltzTraP2, band interpolation and Boltzmann transport (64 atoms, 32 bands, 305 irreducible k-points): 6 s on 4 vCPUs (Intel Xeon).", "Together these used 9.9 vCPU-hours."]}}